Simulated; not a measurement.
{"fragment": "SiHC(CH3)(NCH3)2", "formula": "SiC4H10N2", "face": "NiSi(010)", "about": "Part of a network of reactions for the thermal atomic layer deposition of NiSi on itself. The slab was cut from the crystal at rev-vdW-DF2's lattice (a = 5.156, b = 3.364, c = 5.600 Å), and is 6.7 Å thick, with its lowest 40% of atoms held and Ni and Si outermost. In rev-vdW-DF2 its surface energy is 16% above that of the lowest face that was tried, (111), at chemical potentials midway between those of the film's equilibria with its two neighbouring solids. In rev-vdW-DF2's tests of this slab with Cl, CO and an adatom, a finer k-mesh than the energies' moved an energy of adsorption by up to 0.01 eV (0.9%), a wider cell (where the site was the same) by 0.05 eV (3.9%), and more held layers by 0.03 eV (2.3%), where the percentages are of those energies' mean size. Large adsorbates in the wide cell also shift the top atoms sideways, by up to 0.5 Å, which those tests don't cover. ", "method": "Plane-wave PAW DFT. rev-vdW-DF2 made the structures and vibrations, from starts that learned potentials proposed, and r²SCAN+rVV10, optB88-vdW and RPBE are single points on those structures. optB88-vdW is close kin to rev-vdW-DF2, so their agreement shows little, and RPBE has no dispersion, so it binds large fragments too weakly. A star marks what is adsorbed. Each fragment is alone in its cell on a clean face, where a film that grows is crowded and rough. Energies are electronic, with no zero-point energy unless they say so. The slab is Ni40Si40, with its lowest 32 atoms held, in a cell of 1.16 nm² by 25 Å, with a dipole correction. Its k-mesh is 2×2 shifted for structures and 3×3 shifted for energies, which are extrapolated from a Gaussian smearing of 0.2 eV. Each energy had a search for lower electronic states. rev-vdW-DF2's also tested for a magnet, and the other methods have spin only where it found one. Free molecules and solids were relaxed in rev-vdW-DF2 too, in cells and meshes of their own, and each method has one cutoff for them and the slab. Atoms count as bonded within 1.22 times the sum of their covalent radii plus 0.1 Å, and hollows of different stacking aren't told apart. Wavenumbers are with the slab held still, so by the reduced mass the stretch of a bond to one of its atoms is too low, by up to about half where that atom is much the lighter.", "search": "The learned potential PET-MAD relaxed 112 starts, which were made by docking it at random sites. It then tried 96 changes to the lowest. Another learned potential relaxed 144 more starts. DFT relaxed 5 of the proposed structures.", "known_errors": ["Against 9 binding energies of H, O and small molecules on Ru, Rh and Ir, derived from measurements, the mean absolute error was 0.33 eV (29% of the mean size) in rev-vdW-DF2, 0.49 (43%) in r²SCAN+rVV10, 0.33 (29%) in optB88-vdW and 0.29 (25%) in RPBE. In rev-vdW-DF2, all of them were too strong. RPBE's error is mostly that of NH₃ and two alkanes, which it binds too weakly or not at all. In rev-vdW-DF2, 7 differences between them of over 0.2 eV (0.61 on average) were 25% off, and 100% had the right sign. So rev-vdW-DF2 missed our pass mark (0.2 eV and 25%, with differences under 50% off and 85% right in sign). Trends between faces are barely tested. No measured case had a halogen, a precursor or a large ligand, or was on Mo or a compound.", "A random 75 early fragments were searched again, about three times as hard and from another seed. In rev-vdW-DF2 that found a state over 0.1 eV lower (3% of a mean formation energy) in 6 of them, by at most 0.8 eV. The larger ones among them had had about 50 to 65 starts on PET-MAD, where later ones have 112."], "first_starts_that_became_something_else_on_PET-MAD": {"SiHN(C(CH3)(NCH3))(CH3)*": 41, "Me-amd* + SiH*": 20, "cyclo[C(CH3)(NCH3)N(CH3)SiH]*": 13, "cyclo[C(CH3)(SiH)N(CH3)N(CH3)]*": 5, "others": 12}, "formation_energy_eV": {"reaction": "4 CH4(g) + 2 NH3(g) + SiH4(g) → SiHC(CH3)(NCH3)2* + 8 H2(g)", "rev-vdW-DF2": 2.34, "r²SCAN+rVV10": 2.63, "optB88-vdW": 2.34, "RPBE": 4.95, "range": "2.61 eV, 85% of their mean size (0.29 eV without RPBE)", "signs": "agree"}, "in_rev-vdW-DF2": {"bonded": "N to 1 Si (×2); Si to 2 Ni and 1 Si", "bonds_to_the_slab_Å": {"N5–Si(s)": [1.77], "Si11–Ni(s)": [2.29, 2.49], "Si11–Si(s)": [2.43], "N13–Si(s)": [1.76]}, "own_bonds_Å": {"C1–N5": 1.46, "N5–C6": 1.45, "C6–C7": 1.53, "C6–Si11": 2.04, "Si11–H12": 1.51, "C6–N13": 1.47, "N13–C14": 1.46}, "bader_charge_e": -1.17, "bader_charges_e": {"C1": 0.31, "N5": -1.37, "C6": 0.16, "C7": 0.02, "Si11": 1.33, "N13": -1.39, "C14": 0.33}, "work_function_eV": {"clean": 5.01, "with_it": 4.24}, "d_band_centre_of_the_bonded_atoms_when_clean_eV": -1.77, "largest_move_of_a_slab_atom_Å": 0.34, "poses_and_their_eV_above_it_on_the_structures_mesh": [["N to 1 Si (×2); Si to 2 Ni and 1 Si", 0.0], ["N to 1 Si (×2); Si to 2 Ni", 0.01], ["N to 1 Si; Si to 2 Ni and 1 Si; N to 1 Ni and 1 Si", 0.17]], "structure_Å": "C1 0.00 0.00 2.58; H2 -0.69 0.87 2.63; H3 0.94 0.34 2.10; H4 0.26 -0.32 3.60; N5 -0.56 -1.10 1.80; C6 -1.82 -1.66 2.26; C7 -2.03 -1.57 3.77; H8 -1.19 -2.03 4.33; H9 -2.12 -0.53 4.11; H10 -2.95 -2.10 4.03; Si11 -3.29 -0.47 1.49; H12 -4.10 -0.04 2.69; N13 -1.91 -3.06 1.80; C14 -1.00 -3.99 2.43; H15 0.05 -3.90 2.04; H16 -1.33 -5.02 2.24; H17 -0.96 -3.86 3.52; Si(s) -0.22 -1.00 0.06; Si(s) -2.55 1.43 0.18; Ni(s) -4.79 0.63 -0.17; Ni(s) -4.14 -1.79 -0.18; Si(s) -2.58 -3.37 0.20"}, "run_times": ["a search for a fragment's poses with the learned potential PET-MAD (97 atoms): 1,138 s on 16 vCPUs (AMD EPYC).", "relaxations with a learned potential, and not DFT (97 atoms): 31 s on one shared H100.", "rev-vdW-DF2 relaxation of a slab, 6 runs (80 to 97 atoms): 40 to 602 s each on 16 vCPUs (AMD EPYC, Intel Xeon).", "rev-vdW-DF2 single point on a slab, with a search for lower electronic states, 4 runs (80 to 97 atoms): 38 to 545 s each on 16 vCPUs (AMD EPYC, Intel Xeon).", "r²SCAN+rVV10 single point on a slab, with a search for lower electronic states, 2 runs (80 to 97 atoms): 469 to 477 s each on 16 vCPUs (Intel Xeon).", "optB88-vdW single point on a slab, with a search for lower electronic states, 2 runs (80 to 97 atoms): 35 to 68 s each on 16 vCPUs (AMD EPYC).", "RPBE single point on a slab, with a search for lower electronic states, 2 runs (80 to 97 atoms): 28 to 57 s each on 16 vCPUs (AMD EPYC).", "rev-vdW-DF2 force constants of an adsorbate by finite differences in the DFT code, 3 runs (97 atoms): 705 to 1,555 s each on 16 vCPUs (AMD EPYC, Intel Xeon)."]}